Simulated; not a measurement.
{"material": "amorphous Ti₀.₉Ca₀.₁O₁.₉ on GaN", "family": "amorphous insulators on GaN and silicon carbide", "design": {"channel": "GaN", "host": "Ti", "guest": "Ca", "share": 0.1, "nitrogen": 0}, "what": "one periodic stack of amorphous Ti₀.₉Ca₀.₁O₁.₉ and GaN(0001), with two interfaces", "formula": "Ca4Ga120Ti34H18N120O81", "method": "Quenched from the melt with the learned potential PET-MAD, and partly relaxed in r²SCAN with the channel's inner planes held. The barriers use this stack's line-up, HSE06 edges for the channel, and dielectric-dependent PBE0 edges for the vibrating glass. The channel is two mirrored halves, whose backs are capped with hydrogen and face each other across a gap.", "check_against_measurements": {"summary": "Barriers for holes were compared with 18 photoemission values from three groups, mostly of simple oxides on GaN. A change of insulator within one group's values was 0.63 eV off, against 1.03 eV for predicting no change, but among the metal oxides alone it was hardly better than predicting no change. Barriers for electrons failed the same check (1.6 eV off, no better than no change), and oxynitrides, the interface's own dipole and the other properties are unchecked.", "properties": {"barrier for holes": {"bar": "missed, with an error in a change of 0.63 eV, where 0.5 was allowed and predicting no change gives 1.03", "least_change_taken_as_resolved": "0.65 eV"}}, "failed": {"barrier for electrons": "an error in a change of 1.63 eV, against a bar of 0.50 and 1.60 for predicting no change"}}, "known_limit": "Against 12 measured cases on GaN and SiC, ten of this method's conduction edges were within about 0.8 eV, as often high as low. MgO's was about 3 eV too low, and that of an oxide of Al and Ti 1.5 eV too high. So a change in the barrier for electrons between insulators was no better than predicting none.", "caveats": ["By our own rule, a cell is partly crystallised if its cations' strongest Bragg peak is over half a perfect crystal's. Glassy ones have 0.15 to 0.4 of it, and some lie between.", "The hybrid's gaps of these glasses can miss those of real films by about 2 eV either way. Silica's is 9.9 eV against a measured 8.9 (Afanas'ev and Stesmans, 2000), and MgO's barriers on GaN are 2.3 eV for holes and 0.1 for electrons, against a measured 1.2 and 2.8 (Supardan and colleagues, 2019)."], "against_photoemission": "This very pair wasn't compared. In the check's TiO₂ on GaN, the insulator's conduction edge over the channel's valence edge is 0.53 eV above one group's measured value, and the barrier for holes is 0.34 eV above one group's measured value. This design may miss by another amount.", "quench_ps": 13.8, "partly_crystallised": false, "strongest_bragg_peak_of_the_cations": 0.218, "barriers_ev": {"electrons": 0.867, "holes": 0.547}, "r2scan_gap_at_one_k_point_ev": 2.427, "largest_force_left_ev_angstrom": 0.064, "structure_from_learned_potential": {"lattice_angstrom": [[9.567, 5.524, 0.0], [-9.567, 5.524, 0.0], [0.0, 0.0, 46.384]], "sites_fractional": [["Ga", 0.0092, 0.5085, 0.6075], ["Ga", 0.1686, 0.8363, 0.6046], ["Ga", 0.9971, 0.0024, 0.6023], ["Ga", 0.1701, 0.3371, 0.6048], ["Ga", 0.339, 0.6694, 0.6031], ["Ga", 0.3293, 0.1674, 0.6066], ["Ga", 0.5002, 0.4988, 0.6011], ["Ga", 0.6668, 0.8377, 0.6056], ["Ga", 0.5035, 0.0069, 0.6046], ["Ga", 0.6671, 0.3392, 0.6031], ["Ga", 0.8329, 0.6707, 0.6041], ["Ga", 0.8342, 0.1711, 0.6061], ["N", 0.172, 0.6717, 0.5913], ["N", 0.3348, 0.0036, 0.5916], ["N", 0.1663, 0.1701, 0.5906], ["N", 0.3342, 0.5019, 0.5894], ["N", 0.5015, 0.8394, 0.5906], ["N", 0.4968, 0.3287, 0.5899], ["N", 0.6663, 0.6711, 0.5904], ["N", 0.8314, 0.0049, 0.5908], ["N", 0.6695, 0.1728, 0.591], ["N", 0.8396, 0.5045, 0.592], ["N", 0.0005, 0.8342, 0.5905], ["N", 0.0022, 0.3386, 0.5925], ["Ga", 0.167, 0.6671, 0.549], ["Ga", 0.3337, 0.0007, 0.5493], ["Ga", 0.1674, 0.1677, 0.5488], ["Ga", 0.3328, 0.4999, 0.548], ["Ga", 0.5005, 0.8343, 0.5488], ["Ga", 0.499, 0.3314, 0.5483], ["Ga", 0.667, 0.6681, 0.5485], ["Ga", 0.8325, 0.0008, 0.5489], ["Ga", 0.6673, 0.1671, 0.5489], ["Ga", 0.8351, 0.5007, 0.5493], ["Ga", 0.0002, 0.8331, 0.5486], ["Ga", 0.0002, 0.3342, 0.5498], ["N", 0.0, 0.5, 0.5351], ["N", 0.1667, 0.8333, 0.5351], ["N", 0.0, 0.0, 0.5351], ["N", 0.1667, 0.3333, 0.5351], ["N", 0.3333, 0.6667, 0.5351], ["N", 0.3333, 0.1667, 0.5351], ["N", 0.5, 0.5, 0.5351], ["N", 0.6667, 0.8333, 0.5351], ["N", 0.5, 0.0, 0.5351], ["N", 0.6667, 0.3333, 0.5351], ["N", 0.8333, 0.6667, 0.5351], ["N", 0.8333, 0.1667, 0.5351], ["Ga", 0.0, 0.5, 0.4929], ["Ga", 0.1667, 0.8333, 0.4929], ["Ga", 0.0, 0.0, 0.4929], ["Ga", 0.1667, 0.3333, 0.4929], ["Ga", 0.3333, 0.6667, 0.4929], ["Ga", 0.3333, 0.1667, 0.4929], ["Ga", 0.5, 0.5, 0.4929], ["Ga", 0.6667, 0.8333, 0.4929], ["Ga", 0.5, 0.0, 0.4929], ["Ga", 0.6667, 0.3333, 0.4929], ["Ga", 0.8333, 0.6667, 0.4929], ["Ga", 0.8333, 0.1667, 0.4929], ["N", 0.1667, 0.6667, 0.4791], ["N", 0.3333, 1.0, 0.4791], ["N", 0.1667, 0.1667, 0.4791], ["N", 0.3333, 0.5, 0.4791], ["N", 0.5, 0.8333, 0.4791], ["N", 0.5, 0.3333, 0.4791], ["N", 0.6667, 0.6667, 0.4791], ["N", 0.8333, 1.0, 0.4791], ["N", 0.6667, 0.1667, 0.4791], ["N", 0.8333, 0.5, 0.4791], ["N", 0.0, 0.8333, 0.4791], ["N", 1.0, 0.3333, 0.4791], ["Ga", 0.1667, 0.6667, 0.4369], ["Ga", 0.3333, 1.0, 0.4369], ["Ga", 0.1667, 0.1667, 0.4369], ["Ga", 0.3333, 0.5, 0.4369], ["Ga", 0.5, 0.8333, 0.4369], ["Ga", 0.5, 0.3333, 0.4369], ["Ga", 0.6667, 0.6667, 0.4369], ["Ga", 0.8333, 1.0, 0.4369], ["Ga", 0.6667, 0.1667, 0.4369], ["Ga", 0.8333, 0.5, 0.4369], ["Ga", 0.0, 0.8333, 0.4369], ["Ga", 1.0, 0.3333, 0.4369], ["N", 0.0, 0.5, 0.4231], ["N", 0.1667, 0.8333, 0.4231], ["N", 0.0, 0.0, 0.4231], ["N", 0.1667, 0.3333, 0.4231], ["N", 0.3333, 0.6667, 0.4231], ["N", 0.3333, 0.1667, 0.4231], ["N", 0.5, 0.5, 0.4231], ["N", 0.6667, 0.8333, 0.4231], ["N", 0.5, 0.0, 0.4231], ["N", 0.6667, 0.3333, 0.4231], ["N", 0.8333, 0.6667, 0.4231], ["N", 0.8333, 0.1667, 0.4231], ["Ga", 0.0, 0.5, 0.3809], ["Ga", 0.1667, 0.8333, 0.3809], ["Ga", 0.0, 0.0, 0.3809], ["Ga", 0.1667, 0.3333, 0.3809], ["Ga", 0.3333, 0.6667, 0.3809], ["Ga", 0.3333, 0.1667, 0.3809], ["Ga", 0.5, 0.5, 0.3809], ["Ga", 0.6667, 0.8333, 0.3809], ["Ga", 0.5, 0.0, 0.3809], ["Ga", 0.6667, 0.3333, 0.3809], ["Ga", 0.8333, 0.6667, 0.3809], ["Ga", 0.8333, 0.1667, 0.3809], ["N", 0.1667, 0.6667, 0.3671], ["N", 0.3333, 1.0, 0.3671], ["N", 0.1667, 0.1667, 0.3671], ["N", 0.3333, 0.5, 0.3671], ["N", 0.5, 0.8333, 0.3671], ["N", 0.5, 0.3333, 0.3671], ["N", 0.6667, 0.6667, 0.3671], ["N", 0.8333, 1.0, 0.3671], ["N", 0.6667, 0.1667, 0.3671], ["N", 0.8333, 0.5, 0.3671], ["N", 0.0, 0.8333, 0.3671], ["N", 1.0, 0.3333, 0.3671], ["H", 0.3333, 1.0, 0.3451], ["H", 0.1667, 0.1667, 0.3451], ["H", 0.3333, 0.5, 0.3451], ["H", 0.5, 0.8333, 0.3451], ["H", 0.6667, 0.6667, 0.3451], ["H", 0.6667, 0.1667, 0.3451], ["H", 0.8333, 0.5, 0.3451], ["H", 0.0, 0.8333, 0.3451], ["H", 1.0, 0.3333, 0.3451], ["Ga", 0.9932, 0.4975, 0.9994], ["Ga", 0.1652, 0.8309, 0.9991], ["Ga", 0.9976, 0.9973, 0.9992], ["Ga", 0.1648, 0.3348, 0.9999], ["Ga", 0.3268, 0.663, 0.0019], ["Ga", 0.3309, 0.1676, 0.0015], ["Ga", 0.4949, 0.5021, 0.0017], ["Ga", 0.667, 0.8315, 0.0003], ["Ga", 0.4996, 0.9954, 0.9991], ["Ga", 0.6596, 0.3358, 0.0001], ["Ga", 0.8309, 0.6664, 0.0004], ["Ga", 0.8321, 0.167, 0.9993], ["N", 0.1593, 0.6638, 0.014], ["N", 0.3339, 0.9992, 0.0128], ["N", 0.1619, 0.1656, 0.0134], ["N", 0.3287, 0.4995, 0.0154], ["N", 0.4986, 0.83, 0.014], ["N", 0.4959, 0.3347, 0.015], ["N", 0.665, 0.666, 0.0143], ["N", 0.8334, 0.0005, 0.0137], ["N", 0.6625, 0.1675, 0.0122], ["N", 0.8279, 0.4987, 0.0143], ["N", 0.9995, 0.8317, 0.0137], ["N", 0.9961, 0.3329, 0.0133], ["Ga", 0.1651, 0.6662, 0.0559], ["Ga", 0.3337, 0.9996, 0.0555], ["Ga", 0.1656, 0.1665, 0.0557], ["Ga", 0.3326, 0.4997, 0.0567], ["Ga", 0.5002, 0.833, 0.056], ["Ga", 0.5, 0.3337, 0.0565], ["Ga", 0.6668, 0.6668, 0.0562], ["Ga", 0.8339, 0.0003, 0.0557], ["Ga", 0.6662, 0.1669, 0.0553], ["Ga", 0.8328, 0.4999, 0.0559], ["Ga", 0.0002, 0.8332, 0.0557], ["Ga", 0.9995, 0.3335, 0.0555], ["N", 0.0, 0.5, 0.0698], ["N", 0.1667, 0.8333, 0.0698], ["N", 0.0, 0.0, 0.0698], ["N", 0.1667, 0.3333, 0.0698], ["N", 0.3333, 0.6667, 0.0698], ["N", 0.3333, 0.1667, 0.0698], ["N", 0.5, 0.5, 0.0698], ["N", 0.6667, 0.8333, 0.0698], ["N", 0.5, 0.0, 0.0698], ["N", 0.6667, 0.3333, 0.0698], ["N", 0.8333, 0.6667, 0.0698], ["N", 0.8333, 0.1667, 0.0698], ["Ga", 0.0, 0.5, 0.112], ["Ga", 0.1667, 0.8333, 0.112], ["Ga", 0.0, 0.0, 0.112], ["Ga", 0.1667, 0.3333, 0.112], ["Ga", 0.3333, 0.6667, 0.112], ["Ga", 0.3333, 0.1667, 0.112], ["Ga", 0.5, 0.5, 0.112], ["Ga", 0.6667, 0.8333, 0.112], ["Ga", 0.5, 0.0, 0.112], ["Ga", 0.6667, 0.3333, 0.112], ["Ga", 0.8333, 0.6667, 0.112], ["Ga", 0.8333, 0.1667, 0.112], ["N", 0.1667, 0.6667, 0.1258], ["N", 0.3333, 1.0, 0.1258], ["N", 0.1667, 0.1667, 0.1258], ["N", 0.3333, 0.5, 0.1258], ["N", 0.5, 0.8333, 0.1258], ["N", 0.5, 0.3333, 0.1258], ["N", 0.6667, 0.6667, 0.1258], ["N", 0.8333, 1.0, 0.1258], ["N", 0.6667, 0.1667, 0.1258], ["N", 0.8333, 0.5, 0.1258], ["N", 0.0, 0.8333, 0.1258], ["N", 1.0, 0.3333, 0.1258], ["Ga", 0.1667, 0.6667, 0.168], ["Ga", 0.3333, 1.0, 0.168], ["Ga", 0.1667, 0.1667, 0.168], ["Ga", 0.3333, 0.5, 0.168], ["Ga", 0.5, 0.8333, 0.168], ["Ga", 0.5, 0.3333, 0.168], ["Ga", 0.6667, 0.6667, 0.168], ["Ga", 0.8333, 1.0, 0.168], ["Ga", 0.6667, 0.1667, 0.168], ["Ga", 0.8333, 0.5, 0.168], ["Ga", 0.0, 0.8333, 0.168], ["Ga", 1.0, 0.3333, 0.168], ["N", 0.0, 0.5, 0.1818], ["N", 0.1667, 0.8333, 0.1818], ["N", 0.0, 0.0, 0.1818], ["N", 0.1667, 0.3333, 0.1818], ["N", 0.3333, 0.6667, 0.1818], ["N", 0.3333, 0.1667, 0.1818], ["N", 0.5, 0.5, 0.1818], ["N", 0.6667, 0.8333, 0.1818], ["N", 0.5, 0.0, 0.1818], ["N", 0.6667, 0.3333, 0.1818], ["N", 0.8333, 0.6667, 0.1818], ["N", 0.8333, 0.1667, 0.1818], ["Ga", 0.0, 0.5, 0.224], ["Ga", 0.1667, 0.8333, 0.224], ["Ga", 0.0, 0.0, 0.224], ["Ga", 0.1667, 0.3333, 0.224], ["Ga", 0.3333, 0.6667, 0.224], ["Ga", 0.3333, 0.1667, 0.224], ["Ga", 0.5, 0.5, 0.224], ["Ga", 0.6667, 0.8333, 0.224], ["Ga", 0.5, 0.0, 0.224], ["Ga", 0.6667, 0.3333, 0.224], ["Ga", 0.8333, 0.6667, 0.224], ["Ga", 0.8333, 0.1667, 0.224], ["N", 0.1667, 0.6667, 0.2378], ["N", 0.3333, 1.0, 0.2378], ["N", 0.1667, 0.1667, 0.2378], ["N", 0.3333, 0.5, 0.2378], ["N", 0.5, 0.8333, 0.2378], ["N", 0.5, 0.3333, 0.2378], ["N", 0.6667, 0.6667, 0.2378], ["N", 0.8333, 1.0, 0.2378], ["N", 0.6667, 0.1667, 0.2378], ["N", 0.8333, 0.5, 0.2378], ["N", 0.0, 0.8333, 0.2378], ["N", 1.0, 0.3333, 0.2378], ["H", 0.3333, 1.0, 0.2598], ["H", 0.1667, 0.1667, 0.2598], ["H", 0.3333, 0.5, 0.2598], ["H", 0.5, 0.8333, 0.2598], ["H", 0.6667, 0.6667, 0.2598], ["H", 0.6667, 0.1667, 0.2598], ["H", 0.8333, 0.5, 0.2598], ["H", 0.0, 0.8333, 0.2598], ["H", 1.0, 0.3333, 0.2598], ["O", 0.1543, 0.8372, 0.645], ["Ti", 0.6551, 0.5154, 0.6631], ["O", 0.2274, 0.0952, 0.807], ["O", 0.9447, 0.4854, 0.9606], ["O", 0.0521, 0.9945, 0.6949], ["O", 0.8775, 0.1663, 0.7104], ["O", 0.1733, 0.463, 0.9063], ["O", 0.3791, 0.6679, 0.6429], ["O", 0.8, 0.0903, 0.7912], ["O", 0.2263, 0.4737, 0.7515], ["O", 0.8455, 0.3929, 0.7448], ["O", 0.0497, 0.5672, 0.7863], ["O", 0.209, 0.2106, 0.8656], ["Ti", 0.4534, 0.3473, 0.9424], ["O", 0.9214, 0.6628, 0.7429], ["Ti", 0.4264, 0.9924, 0.8391], ["O", 0.7295, 0.525, 0.6989], ["O", 0.7909, 0.6459, 0.6429], ["Ti", 0.9489, 0.065, 0.7887], ["O", 0.3198, 0.7891, 0.6866], ["O", 0.087, 0.3667, 0.8534], ["Ti", 0.2421, 0.4334, 0.7889], ["O", 0.1901, 0.8427, 0.9591], ["O", 0.7842, 0.9339, 0.911], ["Ti", 0.9969, 0.8371, 0.7204], ["Ti", 0.688, 0.2182, 0.6634], ["Ti", 0.5077, 0.8601, 0.6638], ["O", 0.2777, 0.0085, 0.8585], ["O", 0.06, 0.5467, 0.6466], ["O", 0.6944, 0.8403, 0.9606], ["O", 0.4832, 0.4586, 0.6401], ["Ti", 0.495, 0.343, 0.7705], ["Ti", 0.6341, 0.3412, 0.8811], ["O", 0.2888, 0.8202, 0.8246], ["Ca", 0.3268, 0.6847, 0.8571], ["O", 0.3611, 0.403, 0.9141], ["O", 0.5081, 0.9112, 0.8583], ["Ti", 0.1241, 0.9844, 0.6603], ["O", 0.8039, 0.1186, 0.8567], ["Ti", 0.3604, 0.5087, 0.6607], ["O", 0.843, 0.3238, 0.8109], ["Ti", 0.9486, 0.2447, 0.8318], ["O", 0.5485, 0.5875, 0.6835], ["Ti", 0.7997, 0.7922, 0.9319], ["O", 0.6449, 0.7749, 0.8646], ["O", 0.1977, 0.3674, 0.6441], ["Ti", 0.2212, 0.7195, 0.7896], ["Ti", 0.5728, 0.6045, 0.8782], ["O", 0.1735, 0.367, 0.9612], ["Ti", 0.6784, 0.1655, 0.7883], ["O", 0.9623, 0.8091, 0.9151], ["Ti", 0.9555, 0.7823, 0.8057], ["O", 0.5976, 0.1495, 0.6972], ["O", 0.3236, 0.9224, 0.9103], ["Ti", 0.233, 0.3738, 0.8795], ["O", 0.8221, 0.6597, 0.9601], ["O", 0.6574, 0.8568, 0.6445], ["O", 0.5729, 0.4841, 0.7452], ["O", 0.1785, 0.9217, 0.7338], ["Ca", 0.8223, 0.9629, 0.6833], ["O", 0.3432, 0.1958, 0.9621], ["O", 0.7877, 0.4307, 0.9052], ["O", 0.7978, 0.796, 0.7185], ["Ti", 0.356, 0.0827, 0.8941], ["Ti", 0.3601, 0.8164, 0.9373], ["O", 0.827, 0.3564, 0.6885], ["Ti", 0.7633, 0.2223, 0.7217], ["O", 0.0095, 0.8653, 0.84], ["O", 0.6422, 0.372, 0.9601], ["O", 0.8278, 0.192, 0.646], ["O", 0.5167, 0.0579, 0.8052], ["O", 0.2108, 0.0795, 0.9122], ["Ti", 0.6858, 0.9667, 0.8768], ["O", 0.2735, 0.4998, 0.6938], ["O", 0.6377, 0.1098, 0.7511], ["Ti", 0.1372, 0.69, 0.6737], ["O", 0.6623, 0.64, 0.9139], ["Ti", 0.111, 0.9299, 0.936], ["O", 0.277, 0.1293, 0.6451], ["O", 0.5301, 0.0249, 0.6448], ["O", 0.0024, 0.7303, 0.6905], ["O", 0.3814, 0.3889, 0.7907], ["Ti", 0.6256, 0.6334, 0.7206], ["Ca", 0.0317, 0.3554, 0.6788], ["O", 0.9912, 0.0908, 0.828], ["O", 0.1244, 0.8403, 0.7863], ["O", 0.4674, 0.4989, 0.9624], ["Ti", 0.1428, 0.0561, 0.8409], ["O", 0.0018, 0.9661, 0.9599], ["Ti", 0.2044, 0.0324, 0.7676], ["O", 0.2992, 0.6554, 0.9624], ["Ti", 0.8973, 0.5375, 0.7159], ["O", 0.5349, 0.1715, 0.8631], ["O", 0.6469, 0.3288, 0.7842], ["O", 0.6226, 0.4805, 0.8635], ["Ti", 0.3031, 0.6168, 0.7275], ["O", 0.5957, 0.9102, 0.6955], ["O", 0.8776, 0.8746, 0.7892], ["O", 0.4852, 0.6725, 0.7311], ["Ti", 0.8607, 0.4678, 0.7865], ["O", 0.4033, 0.7226, 0.9131], ["O", 0.6524, 0.3448, 0.6442], ["Ti", 0.8125, 0.4976, 0.9423], ["O", 0.2854, 0.5982, 0.8067], ["O", 0.3866, 0.5215, 0.8633], ["Ca", 0.4238, 0.9697, 0.7262], ["O", 0.9811, 0.9828, 0.6415], ["O", 0.5127, 0.9516, 0.9594], ["Ti", 0.6965, 0.9984, 0.9398], ["O", 0.0674, 0.2871, 0.7957], ["O", 0.3833, 0.1659, 0.7554], ["O", 0.3063, 0.7594, 0.7537], ["O", 0.4987, 0.2689, 0.9094], ["O", 0.0743, 0.0769, 0.7587], ["O", 0.6361, 0.0421, 0.9068], ["Ti", 0.2853, 0.5014, 0.9373], ["O", 0.8334, 0.5926, 0.8057], ["O", 0.8117, 0.1457, 0.96], ["O", 0.0803, 0.5643, 0.706]]}, "structure_after_r2scan": {"lattice_angstrom": [[9.567, 5.524, 0.0], [-9.567, 5.524, 0.0], [0.0, 0.0, 46.384]], "sites_fractional": [["Ga", 0.0119, 0.5112, 0.6077], ["Ga", 0.1698, 0.8379, 0.6042], ["Ga", 0.9995, 0.0042, 0.6026], ["Ga", 0.1745, 0.3398, 0.6058], ["Ga", 0.3419, 0.6708, 0.6037], ["Ga", 0.332, 0.1686, 0.6064], ["Ga", 0.5037, 0.5015, 0.6014], ["Ga", 0.6699, 0.8396, 0.6058], ["Ga", 0.507, 0.0098, 0.6052], ["Ga", 0.6696, 0.3404, 0.6039], ["Ga", 0.8355, 0.6725, 0.6043], ["Ga", 0.8376, 0.1735, 0.6063], ["N", 0.1752, 0.6737, 0.5913], ["N", 0.3379, 0.0052, 0.5917], ["N", 0.169, 0.1724, 0.5909], ["N", 0.3373, 0.5038, 0.5898], ["N", 0.5041, 0.8413, 0.591], ["N", 0.4998, 0.3309, 0.5904], ["N", 0.6693, 0.673, 0.5905], ["N", 0.834, 0.007, 0.5909], ["N", 0.6728, 0.1752, 0.5912], ["N", 0.8413, 0.506, 0.5922], ["N", 0.0019, 0.8364, 0.5903], ["N", 0.0065, 0.341, 0.5929], ["Ga", 0.1676, 0.6673, 0.5492], ["Ga", 0.3344, 0.001, 0.5494], ["Ga", 0.1676, 0.1682, 0.5491], ["Ga", 0.333, 0.5001, 0.5483], ["Ga", 0.5007, 0.8346, 0.5491], ["Ga", 0.4994, 0.3317, 0.5486], ["Ga", 0.6675, 0.6684, 0.5487], ["Ga", 0.8328, 0.0011, 0.549], ["Ga", 0.6677, 0.1675, 0.5491], ["Ga", 0.8352, 0.5009, 0.5495], ["Ga", 0.0001, 0.8333, 0.5486], ["Ga", 0.001, 0.3345, 0.5501], ["N", 0.0, 0.5, 0.5351], ["N", 0.1667, 0.8333, 0.5351], ["N", 0.0, 0.0, 0.5351], ["N", 0.1667, 0.3333, 0.5351], ["N", 0.3333, 0.6667, 0.5351], ["N", 0.3333, 0.1667, 0.5351], ["N", 0.5, 0.5, 0.5351], ["N", 0.6667, 0.8333, 0.5351], ["N", 0.5, 0.0, 0.5351], ["N", 0.6667, 0.3333, 0.5351], ["N", 0.8333, 0.6667, 0.5351], ["N", 0.8333, 0.1667, 0.5351], ["Ga", 0.0, 0.5, 0.4929], ["Ga", 0.1667, 0.8333, 0.4929], ["Ga", 0.0, 0.0, 0.4929], ["Ga", 0.1667, 0.3333, 0.4929], ["Ga", 0.3333, 0.6667, 0.4929], ["Ga", 0.3333, 0.1667, 0.4929], ["Ga", 0.5, 0.5, 0.4929], ["Ga", 0.6667, 0.8333, 0.4929], ["Ga", 0.5, 0.0, 0.4929], ["Ga", 0.6667, 0.3333, 0.4929], ["Ga", 0.8333, 0.6667, 0.4929], ["Ga", 0.8333, 0.1667, 0.4929], ["N", 0.1667, 0.6667, 0.4791], ["N", 0.3333, 1.0, 0.4791], ["N", 0.1667, 0.1667, 0.4791], ["N", 0.3333, 0.5, 0.4791], ["N", 0.5, 0.8333, 0.4791], ["N", 0.5, 0.3333, 0.4791], ["N", 0.6667, 0.6667, 0.4791], ["N", 0.8333, 1.0, 0.4791], ["N", 0.6667, 0.1667, 0.4791], ["N", 0.8333, 0.5, 0.4791], ["N", 0.0, 0.8333, 0.4791], ["N", 1.0, 0.3333, 0.4791], ["Ga", 0.1667, 0.6667, 0.4369], ["Ga", 0.3333, 1.0, 0.4369], ["Ga", 0.1667, 0.1667, 0.4369], ["Ga", 0.3333, 0.5, 0.4369], ["Ga", 0.5, 0.8333, 0.4369], ["Ga", 0.5, 0.3333, 0.4369], ["Ga", 0.6667, 0.6667, 0.4369], ["Ga", 0.8333, 1.0, 0.4369], ["Ga", 0.6667, 0.1667, 0.4369], ["Ga", 0.8333, 0.5, 0.4369], ["Ga", 0.0, 0.8333, 0.4369], ["Ga", 1.0, 0.3333, 0.4369], ["N", 0.0, 0.5, 0.4231], ["N", 0.1667, 0.8333, 0.4231], ["N", 0.0, 0.0, 0.4231], ["N", 0.1667, 0.3333, 0.4231], ["N", 0.3333, 0.6667, 0.4231], ["N", 0.3333, 0.1667, 0.4231], ["N", 0.5, 0.5, 0.4231], ["N", 0.6667, 0.8333, 0.4231], ["N", 0.5, 0.0, 0.4231], ["N", 0.6667, 0.3333, 0.4231], ["N", 0.8333, 0.6667, 0.4231], ["N", 0.8333, 0.1667, 0.4231], ["Ga", 0.0, 0.5, 0.3809], ["Ga", 0.1667, 0.8333, 0.3809], ["Ga", 0.0, 0.0, 0.3809], ["Ga", 0.1667, 0.3333, 0.3809], ["Ga", 0.3333, 0.6667, 0.3809], ["Ga", 0.3333, 0.1667, 0.3809], ["Ga", 0.5, 0.5, 0.3809], ["Ga", 0.6667, 0.8333, 0.3809], ["Ga", 0.5, 0.0, 0.3809], ["Ga", 0.6667, 0.3333, 0.3809], ["Ga", 0.8333, 0.6667, 0.3809], ["Ga", 0.8333, 0.1667, 0.3809], ["N", 0.1667, 0.6667, 0.3671], ["N", 0.3333, 1.0, 0.3671], ["N", 0.1667, 0.1667, 0.3671], ["N", 0.3333, 0.5, 0.3671], ["N", 0.5, 0.8333, 0.3671], ["N", 0.5, 0.3333, 0.3671], ["N", 0.6667, 0.6667, 0.3671], ["N", 0.8333, 1.0, 0.3671], ["N", 0.6667, 0.1667, 0.3671], ["N", 0.8333, 0.5, 0.3671], ["N", 0.0, 0.8333, 0.3671], ["N", 1.0, 0.3333, 0.3671], ["H", 0.3333, 1.0, 0.3451], ["H", 0.1667, 0.1667, 0.3451], ["H", 0.3333, 0.5, 0.3451], ["H", 0.5, 0.8333, 0.3451], ["H", 0.6667, 0.6667, 0.3451], ["H", 0.6667, 0.1667, 0.3451], ["H", 0.8333, 0.5, 0.3451], ["H", 0.0, 0.8333, 0.3451], ["H", 1.0, 0.3333, 0.3451], ["Ga", 0.9939, 0.4942, 0.9999], ["Ga", 0.1624, 0.825, 0.9998], ["Ga", 0.9964, 0.9911, 0.9987], ["Ga", 0.1621, 0.3293, 0.0007], ["Ga", 0.3286, 0.6599, 0.0], ["Ga", 0.3303, 0.1622, 0.0009], ["Ga", 0.4939, 0.4968, 0.0014], ["Ga", 0.6658, 0.8276, 0.0004], ["Ga", 0.499, 0.992, 0.9986], ["Ga", 0.6605, 0.3312, 0.0003], ["Ga", 0.8289, 0.6614, 0.001], ["Ga", 0.8311, 0.162, 0.9996], ["N", 0.1619, 0.6594, 0.0138], ["N", 0.3326, 0.9946, 0.0127], ["N", 0.1617, 0.1606, 0.013], ["N", 0.3281, 0.4957, 0.0149], ["N", 0.4979, 0.827, 0.0137], ["N", 0.4955, 0.33, 0.0146], ["N", 0.6626, 0.6613, 0.0143], ["N", 0.8333, 0.9961, 0.0137], ["N", 0.6619, 0.1631, 0.0124], ["N", 0.8279, 0.4946, 0.0145], ["N", 0.9977, 0.8267, 0.0141], ["N", 0.9947, 0.3287, 0.0137], ["Ga", 0.166, 0.6656, 0.0558], ["Ga", 0.3337, 0.9991, 0.0554], ["Ga", 0.1656, 0.1657, 0.0556], ["Ga", 0.3327, 0.4999, 0.0564], ["Ga", 0.4998, 0.8325, 0.0557], ["Ga", 0.4998, 0.3333, 0.0563], ["Ga", 0.6663, 0.6662, 0.0562], ["Ga", 0.8339, 0.9997, 0.0556], ["Ga", 0.6659, 0.1662, 0.0553], ["Ga", 0.8328, 0.4995, 0.0561], ["Ga", 0.9999, 0.8327, 0.0559], ["Ga", 0.9992, 0.3329, 0.0558], ["N", 0.0, 0.5, 0.0698], ["N", 0.1667, 0.8333, 0.0698], ["N", 0.0, 0.0, 0.0698], ["N", 0.1667, 0.3333, 0.0698], ["N", 0.3333, 0.6667, 0.0698], ["N", 0.3333, 0.1667, 0.0698], ["N", 0.5, 0.5, 0.0698], ["N", 0.6667, 0.8333, 0.0698], ["N", 0.5, 0.0, 0.0698], ["N", 0.6667, 0.3333, 0.0698], ["N", 0.8333, 0.6667, 0.0698], ["N", 0.8333, 0.1667, 0.0698], ["Ga", 0.0, 0.5, 0.112], ["Ga", 0.1667, 0.8333, 0.112], ["Ga", 0.0, 0.0, 0.112], ["Ga", 0.1667, 0.3333, 0.112], ["Ga", 0.3333, 0.6667, 0.112], ["Ga", 0.3333, 0.1667, 0.112], ["Ga", 0.5, 0.5, 0.112], ["Ga", 0.6667, 0.8333, 0.112], ["Ga", 0.5, 0.0, 0.112], ["Ga", 0.6667, 0.3333, 0.112], ["Ga", 0.8333, 0.6667, 0.112], ["Ga", 0.8333, 0.1667, 0.112], ["N", 0.1667, 0.6667, 0.1258], ["N", 0.3333, 1.0, 0.1258], ["N", 0.1667, 0.1667, 0.1258], ["N", 0.3333, 0.5, 0.1258], ["N", 0.5, 0.8333, 0.1258], ["N", 0.5, 0.3333, 0.1258], ["N", 0.6667, 0.6667, 0.1258], ["N", 0.8333, 1.0, 0.1258], ["N", 0.6667, 0.1667, 0.1258], ["N", 0.8333, 0.5, 0.1258], ["N", 0.0, 0.8333, 0.1258], ["N", 1.0, 0.3333, 0.1258], ["Ga", 0.1667, 0.6667, 0.168], ["Ga", 0.3333, 1.0, 0.168], ["Ga", 0.1667, 0.1667, 0.168], ["Ga", 0.3333, 0.5, 0.168], ["Ga", 0.5, 0.8333, 0.168], ["Ga", 0.5, 0.3333, 0.168], ["Ga", 0.6667, 0.6667, 0.168], ["Ga", 0.8333, 1.0, 0.168], ["Ga", 0.6667, 0.1667, 0.168], ["Ga", 0.8333, 0.5, 0.168], ["Ga", 0.0, 0.8333, 0.168], ["Ga", 1.0, 0.3333, 0.168], ["N", 0.0, 0.5, 0.1818], ["N", 0.1667, 0.8333, 0.1818], ["N", 0.0, 0.0, 0.1818], ["N", 0.1667, 0.3333, 0.1818], ["N", 0.3333, 0.6667, 0.1818], ["N", 0.3333, 0.1667, 0.1818], ["N", 0.5, 0.5, 0.1818], ["N", 0.6667, 0.8333, 0.1818], ["N", 0.5, 0.0, 0.1818], ["N", 0.6667, 0.3333, 0.1818], ["N", 0.8333, 0.6667, 0.1818], ["N", 0.8333, 0.1667, 0.1818], ["Ga", 0.0, 0.5, 0.224], ["Ga", 0.1667, 0.8333, 0.224], ["Ga", 0.0, 0.0, 0.224], ["Ga", 0.1667, 0.3333, 0.224], ["Ga", 0.3333, 0.6667, 0.224], ["Ga", 0.3333, 0.1667, 0.224], ["Ga", 0.5, 0.5, 0.224], ["Ga", 0.6667, 0.8333, 0.224], ["Ga", 0.5, 0.0, 0.224], ["Ga", 0.6667, 0.3333, 0.224], ["Ga", 0.8333, 0.6667, 0.224], ["Ga", 0.8333, 0.1667, 0.224], ["N", 0.1667, 0.6667, 0.2378], ["N", 0.3333, 1.0, 0.2378], ["N", 0.1667, 0.1667, 0.2378], ["N", 0.3333, 0.5, 0.2378], ["N", 0.5, 0.8333, 0.2378], ["N", 0.5, 0.3333, 0.2378], ["N", 0.6667, 0.6667, 0.2378], ["N", 0.8333, 1.0, 0.2378], ["N", 0.6667, 0.1667, 0.2378], ["N", 0.8333, 0.5, 0.2378], ["N", 0.0, 0.8333, 0.2378], ["N", 1.0, 0.3333, 0.2378], ["H", 0.3333, 1.0, 0.2598], ["H", 0.1667, 0.1667, 0.2598], ["H", 0.3333, 0.5, 0.2598], ["H", 0.5, 0.8333, 0.2598], ["H", 0.6667, 0.6667, 0.2598], ["H", 0.6667, 0.1667, 0.2598], ["H", 0.8333, 0.5, 0.2598], ["H", 0.0, 0.8333, 0.2598], ["H", 1.0, 0.3333, 0.2598], ["O", 0.1491, 0.8408, 0.6439], ["Ti", 0.6684, 0.5191, 0.6637], ["O", 0.2036, 0.078, 0.803], ["O", 0.9506, 0.4818, 0.961], ["O", 0.0633, 0.0037, 0.695], ["O", 0.8956, 0.1747, 0.7094], ["O", 0.2028, 0.4644, 0.905], ["O", 0.3898, 0.6683, 0.6432], ["O", 0.838, 0.0668, 0.7931], ["O", 0.257, 0.4413, 0.7543], ["O", 0.8735, 0.4079, 0.7463], ["O", 0.0628, 0.5924, 0.7947], ["O", 0.2601, 0.2042, 0.8651], ["Ti", 0.4627, 0.3316, 0.9423], ["O", 0.9529, 0.686, 0.7451], ["Ti", 0.4661, 0.9949, 0.8414], ["O", 0.7523, 0.5347, 0.6997], ["O", 0.7999, 0.653, 0.6435], ["Ti", 0.9845, 0.0341, 0.7908], ["O", 0.3271, 0.8103, 0.6817], ["O", 0.1164, 0.3446, 0.8538], ["Ti", 0.2725, 0.4124, 0.7923], ["O", 0.1755, 0.8184, 0.9602], ["O", 0.7897, 0.9242, 0.9128], ["Ti", 0.0181, 0.864, 0.7231], ["Ti", 0.7016, 0.2244, 0.6649], ["Ti", 0.5117, 0.862, 0.6633], ["O", 0.3094, 0.0085, 0.8585], ["O", 0.0654, 0.5521, 0.6462], ["O", 0.6873, 0.8288, 0.9608], ["O", 0.4998, 0.4726, 0.6405], ["Ti", 0.532, 0.3374, 0.7741], ["Ti", 0.6483, 0.3289, 0.8801], ["O", 0.3193, 0.8126, 0.8258], ["Ca", 0.3287, 0.6728, 0.8612], ["O", 0.3456, 0.3604, 0.9167], ["O", 0.5304, 0.8993, 0.8606], ["Ti", 0.1327, 0.9912, 0.6601], ["O", 0.8269, 0.1131, 0.8568], ["Ti", 0.3752, 0.5138, 0.6621], ["O", 0.8804, 0.3065, 0.8098], ["Ti", 0.9754, 0.2219, 0.8317], ["O", 0.5607, 0.5778, 0.6868], ["Ti", 0.7957, 0.7797, 0.933], ["O", 0.6865, 0.7819, 0.8635], ["O", 0.2121, 0.3754, 0.6452], ["Ti", 0.2531, 0.7134, 0.7925], ["Ti", 0.6098, 0.6075, 0.8747], ["O", 0.1596, 0.3489, 0.9616], ["Ti", 0.7139, 0.142, 0.7899], ["O", 0.9524, 0.7804, 0.9164], ["Ti", 0.9941, 0.7477, 0.8024], ["O", 0.6178, 0.149, 0.6993], ["O", 0.2972, 0.9517, 0.917], ["Ti", 0.2601, 0.3651, 0.88], ["O", 0.8097, 0.644, 0.9612], ["O", 0.6645, 0.8604, 0.6446], ["O", 0.6131, 0.4752, 0.7485], ["O", 0.2166, 0.9299, 0.7295], ["Ca", 0.828, 0.9623, 0.6833], ["O", 0.3476, 0.179, 0.9611], ["O", 0.7931, 0.4206, 0.9064], ["O", 0.8151, 0.7997, 0.7189], ["Ti", 0.3187, 0.0983, 0.8933], ["Ti", 0.3415, 0.8248, 0.9379], ["O", 0.8383, 0.3627, 0.6892], ["Ti", 0.7864, 0.233, 0.7224], ["O", 0.0539, 0.834, 0.8367], ["O", 0.6459, 0.3596, 0.9599], ["O", 0.8366, 0.1973, 0.6462], ["O", 0.5506, 0.0286, 0.8061], ["O", 0.1537, 0.0605, 0.9089], ["Ti", 0.71, 0.9631, 0.8773], ["O", 0.2953, 0.516, 0.6961], ["O", 0.6755, 0.1075, 0.7522], ["Ti", 0.1427, 0.6996, 0.6735], ["O", 0.6567, 0.6277, 0.9132], ["Ti", 0.1057, 0.9147, 0.9342], ["O", 0.2867, 0.1358, 0.6452], ["O", 0.5413, 0.0316, 0.6452], ["O", 0.0165, 0.742, 0.6921], ["O", 0.4208, 0.3815, 0.796], ["Ti", 0.6581, 0.6246, 0.7226], ["Ca", 0.045, 0.3677, 0.6783], ["O", 0.0039, 0.0576, 0.8334], ["O", 0.1818, 0.8479, 0.7834], ["O", 0.4609, 0.4796, 0.962], ["Ti", 0.1562, 0.0297, 0.8393], ["O", 0.9973, 0.9485, 0.9601], ["Ti", 0.2336, 0.0167, 0.7643], ["O", 0.3171, 0.6497, 0.96], ["Ti", 0.9243, 0.5606, 0.7173], ["O", 0.5897, 0.1803, 0.8567], ["O", 0.6732, 0.305, 0.788], ["O", 0.6502, 0.4732, 0.8619], ["Ti", 0.3407, 0.5974, 0.7335], ["O", 0.591, 0.8939, 0.6963], ["O", 0.9089, 0.847, 0.7925], ["O", 0.5207, 0.6575, 0.7374], ["Ti", 0.8743, 0.4495, 0.788], ["O", 0.3698, 0.7559, 0.9078], ["O", 0.6611, 0.3488, 0.6451], ["Ti", 0.8178, 0.4917, 0.9426], ["O", 0.2942, 0.5739, 0.808], ["O", 0.4171, 0.5236, 0.8669], ["Ca", 0.4492, 0.9553, 0.7252], ["O", 0.989, 0.992, 0.642], ["O", 0.5087, 0.9514, 0.9588], ["Ti", 0.6933, 0.9915, 0.9401], ["O", 0.1021, 0.2574, 0.7979], ["O", 0.4144, 0.1639, 0.7586], ["O", 0.3305, 0.7381, 0.7545], ["O", 0.4965, 0.2533, 0.9062], ["O", 0.0688, 0.0173, 0.754], ["O", 0.6559, 0.0445, 0.9062], ["Ti", 0.286, 0.4783, 0.9396], ["O", 0.8327, 0.5714, 0.804], ["O", 0.8095, 0.1374, 0.9605], ["O", 0.0899, 0.5701, 0.7049]]}, "definitions": "The barrier for holes is the channel's valence edge less the insulator's, and that for electrons is the insulator's conduction edge less the channel's. By our own rule, the glass's valence edge passes over one filled level for every 20 anions, which in oxides usually puts it 0.2 to 0.7 eV under the highest, and with nitrogen can put it further. Its conduction edge passes over up to as many empty levels that are spread over fewer than ten atoms.", "run_times": ["r²SCAN and HSE06 on the channel's crystal (4 atoms): 11 s on 16 vCPUs (Intel Xeon).", "melt, quench and vibrations of the glass with PET-MAD, 6 runs (107 atoms): 1,808 to 2,379 s each on 4 vCPUs (AMD EPYC).", "r²SCAN relaxation of the glass in the DFT code, 6 runs (107 atoms): 238 to 727 s each on 16 vCPUs (Intel Xeon).", "levels of the glass in the DFT code, once with HSE06 and twice with dielectric-dependent PBE0, 6 runs (107 atoms): 481 to 1,075 s each on 16 vCPUs (Intel Xeon).", "melt and quench of the insulator on the channel with PET-MAD, 10 runs (287 atoms): 1,204 to 1,695 s each on 16 vCPUs (AMD EPYC).", "r²SCAN relaxation of the stack in the DFT code, 10 runs (377 atoms): 394 to 1,107 s each on 16 vCPUs (Intel Xeon)."]}